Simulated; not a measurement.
{"formula": "Sc5HfRh4", "space_group": "P4/mmm", "property": "electric field gradients and quadrupole couplings", "method": {"name": "r²SCAN", "program": "dft", "known_error": "In our tests on 74 crystals, none a known magnet or with a U, 83 quadrupole couplings lay typically 10% from the measured ones, but small ones can be far off, and in four salts with nearly degenerate d orbitals Fe's Mössbauer splittings were mostly 1.6 to 3 times too large."}, "notes": ["The gradients are for atoms at rest. Vzz is the tensor's principal value of largest size. A coupling is the size of eQVzz/h, for the isotope's tabulated quadrupole moment Q (Stone, IAEA, INDC(NDS)-0833, 2021). A site's number counts its element's sites in the structure's order.", "Spin–orbit coupling is left out, which can move the gradients at and beside Hf. In our tests it moved some heavy elements' by next to nothing, and Bi's in Bi₂Se₃ by over half."], "caution": "Some of these results are doubtful; see the notes after them.", "structure": {"cell": {"a": 3.212, "c": 17.3}, "sites": [["Sc", "1a", 0, 0, 0], ["Sc", "2g", 0, 0, 0.186], ["Sc", "2g", 0, 0, 0.3711], ["Hf", "1d", 0.5, 0.5, 0.5], ["Rh", "2h", 0.5, 0.5, 0.0929], ["Rh", "2h", 0.5, 0.5, 0.2782]], "relaxed_in": "r²SCAN", "starting_structure": "a calculated one from the Alexandria database"}, "values": {"sites": {"Sc1": {"Vzz_1e21_V_per_m2": -0.31, "asymmetry": 0.0, "Vzz_axis": "along c", "isotope": "45Sc", "quadrupole_coupling_size_MHz": 1.65, "highest_NQR_line_MHz": 0.353}, "Sc2": {"Vzz_1e21_V_per_m2": -0.18, "asymmetry": 0.0, "Vzz_axis": "along c", "isotope": "45Sc", "quadrupole_coupling_size_MHz": 0.944, "highest_NQR_line_MHz": 0.202}, "Sc3": {"Vzz_1e21_V_per_m2": -0.84, "asymmetry": 0.0, "Vzz_axis": "along c", "isotope": "45Sc", "quadrupole_coupling_size_MHz": 4.49, "highest_NQR_line_MHz": 0.963}, "Hf": {"Vzz_1e21_V_per_m2": 18.8, "asymmetry": 0.0, "isotope": "177Hf", "quadrupole_coupling_size_MHz": 1528, "highest_NQR_line_MHz": 327}, "Rh1": {"Vzz_1e21_V_per_m2": 0.6, "asymmetry": 0.0}, "Rh2": {"Vzz_1e21_V_per_m2": 1.2, "asymmetry": 0.0}}}, "ground_state": {"method": "r²SCAN", "program": "dft", "energy_above_hull_meV_per_atom": 39, "magnetic_order": "antiferromagnetic", "kind_of_order_is_decided_in_this_method": false}, "notes_on_the_results": {"notes": ["The run for the nuclei lost most of the crystal's weak moments, so its values aren't those of the magnetic state.", "At Sc2, a coarser mesh of k-points changes the gradient by 9%.", "At Hf, Rh1 and Rh2, a coarser mesh of k-points may change the gradient by up to a quarter, or by 0.04 × 10²¹ V/m² where it is small.", "The remaining notes are on the crystal's structure and ground state.", "The magnetic order is undecided, since the lowest states are too close to rank with confidence. Only some starts reach its moments, and DFT often gives such a metal moments that the real one lacks, so this one's may not be real."]}, "run_times": {"this_property": ["r²SCAN single point with electric field gradients, 2 runs (20 atoms, spin-polarised): 1.8 min (256 k-points) and 2.2 min (675 k-points) on 16 vCPUs (AMD EPYC)."]}}